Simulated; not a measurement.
{"formula": "AgTaO3", "space_group": "R3c", "property": "the band gap in LAK, TASK, mTASK or HLE17, semilocal stand-ins for a hybrid", "method": {"name": "a meta-GGA made for gaps, starting from the crystal as relaxed in r²SCAN", "program": "VASP 6.6.1", "settings": {"functional": "TASK"}, "run_in": "TASK", "in_general": "Each meta-GGA is self-consistent on the ground state's structure and magnetic order, without spin–orbit coupling. In our tests against measured gaps, mean errors for s–p semiconductors and wide-gap insulators were: TASK +0.1 and −0.5 eV, mTASK +0.4 and +0.5, LAK −0.2 and −2.4, HLE17 −0.3 and −1.7, and r²SCAN −0.6 and −2.5. All were low for oxides with empty d shells, and TASK averaged −0.7 in oxides and fluorides. VASP gives the levels, and our own scripts find the band edges. Any check in GPAW calls Libxc through a wrapper of our own for LAK and HLE17, and makes some of its PAW files afresh."}, "values": {"band_gap_in_TASK_in_eV": 2.81, "excess_of_the_least_direct_gap_over_the_band_gap_in_TASK_in_eV": 0.08}, "structure": {"cell": {"a": 5.522, "c": 13.766}, "sites": [["Ag", "6a", 0, 0, 0], ["Ta", "6a", 0, 0, 0.2511], ["O", "18b", -0.0006, 0.4417, 0.4982]], "relaxed_in": "r²SCAN", "starting_structure": "a measured one from the Crystallography Open Database"}, "notes_on_the_results": {"notes": ["Band gap in TASK, by VASP, on the structure that r²SCAN gave: 2.81 eV, indirect, from a point near k = (0.51, 0, 0.06) to the zone-boundary point k = (0, 0.5, 1). The least direct gap is 2.89 eV, at the zone-boundary point k = (0, 0.5, 1). Here k is in the reciprocal axes of the conventional cell.", "Band gap in r²SCAN itself, by our DFT code in the ground state: 2.34 eV, indirect, from a point near k = (0.53, 0, 0.11) to the zone-boundary point k = (0, 0.5, 1)."]}, "run_times": {"this_calculation": ["VASP, TASK ground state and band-edge search (10 atoms, 4×4×4 k-mesh): 1.8 min on 16 vCPUs (AMD EPYC)."]}}